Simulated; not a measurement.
{"series": "Permittivity and gap: Ruddlesden–Popper Ca₂MO₄, as a (001) film at −2% biaxial strain", "what_changes": "M", "about": "These values are gathered from the members' own records, and the series may have further members that aren't given here. A pair of members is compared in the methods that have both. The methods disagree on it if two put it in opposite orders, each by more than any stated margin, and it's otherwise too close to tell if one is within that margin. Signs are counted likewise. A percentage is null where the mean size is within the margin. Agreement between methods doesn't show that they're right.", "quantities": [{"quantity": "1000 over the static permittivity normal to the film", "methods_and_checks": [{"for": ["Hf", "Zr"], "about": "DFT in VASP at 0 K, in small ordered cells, from structures that the learned potential PET-MAD proposed. Each functional has its own relaxations. A ferroelectric cell's permittivity is that of one frozen domain. So a dopant or strain that makes it more polar can lower it here, and yet raise it at room temperature, by bringing the Curie point nearer. No such permittivity has a check against measurements. Of the checks against measurements that bear on such cells, r²SCAN+rVV10 passed 2 and missed 1, as the members' records say."}, {"for": ["Ti"], "about": "DFT in VASP at 0 K, in small ordered cells, from structures that the learned potential PET-MAD proposed. Each functional has its own relaxations. A ferroelectric cell's permittivity is that of one frozen domain. So a dopant or strain that makes it more polar can lower it here, and yet raise it at room temperature, by bringing the Curie point nearer. No such permittivity has a check against measurements. Of the checks against measurements that bear on such cells, r²SCAN+rVV10 passed 2 and missed 3, as the members' records say."}], "members": [{"member": "Hf", "r²SCAN+rVV10": 68.9, "PBEsol": 64.3, "LDA": 65.3}, {"member": "Ti", "r²SCAN+rVV10": 52.0, "PBEsol": 50.1, "LDA": 53.7}, {"member": "Zr", "r²SCAN+rVV10": 63.0, "PBEsol": 59.9, "LDA": 60.5}], "agreement": {"margin": 0.6, "all methods": {"on_each_member's_sign": {"agree": 3, "disagree": 0}, "on_each_pair's_order": {"agree": 3, "disagree": 0}}, "PBEsol against r²SCAN+rVV10": {"on_each_member's_sign": {"agree": 3, "disagree": 0}, "on_each_pair's_order": {"agree": 3, "disagree": 0}, "mean_difference": -3.2, "mean_absolute_difference_as_percent_of_the_mean_size": 5.2, "mean_absolute_difference_in_changes_between_members_as_percent_of_their_mean_size": 16.0}, "LDA against r²SCAN+rVV10": {"on_each_member's_sign": {"agree": 3, "disagree": 0}, "on_each_pair's_order": {"agree": 3, "disagree": 0}, "mean_difference": -1.47, "mean_absolute_difference_as_percent_of_the_mean_size": 4.2, "mean_absolute_difference_in_changes_between_members_as_percent_of_their_mean_size": 31.4}}}, {"quantity": "1000 over the mean static permittivity", "methods_and_checks": [{"for": ["Hf", "Zr"], "about": "DFT in VASP at 0 K, in small ordered cells, from structures that the learned potential PET-MAD proposed. Each functional has its own relaxations. A ferroelectric cell's permittivity is that of one frozen domain. So a dopant or strain that makes it more polar can lower it here, and yet raise it at room temperature, by bringing the Curie point nearer. No such permittivity has a check against measurements. Of the checks against measurements that bear on such cells, r²SCAN+rVV10 passed 2 and missed 1, as the members' records say."}, {"for": ["Ti"], "about": "DFT in VASP at 0 K, in small ordered cells, from structures that the learned potential PET-MAD proposed. Each functional has its own relaxations. A ferroelectric cell's permittivity is that of one frozen domain. So a dopant or strain that makes it more polar can lower it here, and yet raise it at room temperature, by bringing the Curie point nearer. No such permittivity has a check against measurements. Of the checks against measurements that bear on such cells, r²SCAN+rVV10 passed 2 and missed 3, as the members' records say."}], "members": [{"member": "Hf", "r²SCAN+rVV10": 56.7, "PBEsol": 52.9, "LDA": 54.1}, {"member": "Ti", "r²SCAN+rVV10": 19.3, "PBEsol": 19.2, "LDA": 22.3}, {"member": "Zr", "r²SCAN+rVV10": 49.3, "PBEsol": 46.2, "LDA": 47.5}], "agreement": {"margin": 0.6, "all methods": {"on_each_member's_sign": {"agree": 3, "disagree": 0}, "on_each_pair's_order": {"agree": 3, "disagree": 0}}, "PBEsol against r²SCAN+rVV10": {"on_each_member's_sign": {"agree": 3, "disagree": 0}, "on_each_pair's_order": {"agree": 3, "disagree": 0}, "mean_difference": -2.33, "mean_absolute_difference_as_percent_of_the_mean_size": 5.6, "mean_absolute_difference_in_changes_between_members_as_percent_of_their_mean_size": 9.9}, "LDA against r²SCAN+rVV10": {"on_each_member's_sign": {"agree": 3, "disagree": 0}, "on_each_pair's_order": {"agree": 3, "disagree": 0}, "mean_difference": -0.467, "mean_absolute_difference_as_percent_of_the_mean_size": 5.9, "mean_absolute_difference_in_changes_between_members_as_percent_of_their_mean_size": 15.0}}}, {"quantity": "the permittivity between fields of ±1 MV/cm normal to the film", "methods_and_checks": [{"for": ["Hf", "Zr"], "about": "DFT in VASP at 0 K, in small ordered cells, from structures that the learned potential PET-MAD proposed. Each functional has its own relaxations. For such cells it has no check against measurements."}, {"for": ["Ti"], "about": "DFT in VASP at 0 K, in small ordered cells, from structures that the learned potential PET-MAD proposed. Each functional has its own relaxations. Of the checks against measurements that bear on such cells, r²SCAN+rVV10 passed none and missed 1, as the members' records say."}], "members": [{"member": "Hf", "r²SCAN+rVV10": 14.5, "PBEsol": 15.5, "LDA": 15.3}, {"member": "Ti", "r²SCAN+rVV10": 19.3, "PBEsol": 19.9, "LDA": 18.6}, {"member": "Zr", "r²SCAN+rVV10": 15.9, "PBEsol": 16.7, "LDA": 16.5}], "agreement": {"margin": 0.6, "all methods": {"on_each_member's_sign": {"agree": 3, "disagree": 0}, "on_each_pair's_order": {"agree": 3, "disagree": 0}}, "PBEsol against r²SCAN+rVV10": {"on_each_member's_sign": {"agree": 3, "disagree": 0}, "on_each_pair's_order": {"agree": 3, "disagree": 0}, "mean_difference": 0.8, "mean_absolute_difference_as_percent_of_the_mean_size": 4.8, "mean_absolute_difference_in_changes_between_members_as_percent_of_their_mean_size": 8.3}, "LDA against r²SCAN+rVV10": {"on_each_member's_sign": {"agree": 3, "disagree": 0}, "on_each_pair's_order": {"agree": 3, "disagree": 0}, "mean_difference": 0.233, "mean_absolute_difference_as_percent_of_the_mean_size": 4.2, "mean_absolute_difference_in_changes_between_members_as_percent_of_their_mean_size": 31.2}}}, {"quantity": "the gap, in eV", "methods_and_checks": ["DFT in VASP at 0 K, in small ordered cells, from structures that the learned potential PET-MAD proposed. Each functional has its own relaxations, but for the hybrids and any G₀W₀, which are on the r²SCAN+rVV10 structures. Of the checks against measurements that bear on such cells, HSE06 passed 1 and missed none, as the members' records say."], "members": [{"member": "Hf", "r²SCAN+rVV10": 5.07, "PBEsol": 4.48, "LDA": 4.43, "HSE06": 6.24, "dielectric-dependent hybrid": 6.96}, {"member": "Ti", "r²SCAN+rVV10": 3.0, "PBEsol": 2.59, "LDA": 2.63, "HSE06": 4.16, "dielectric-dependent hybrid": 4.39}, {"member": "Zr", "r²SCAN+rVV10": 4.65, "PBEsol": 4.11, "LDA": 4.12, "HSE06": 5.79, "dielectric-dependent hybrid": 6.44}], "agreement": {"margin": 0.02, "all methods": {"on_each_member's_sign": {"agree": 3, "disagree": 0}, "on_each_pair's_order": {"agree": 3, "disagree": 0}}, "PBEsol against r²SCAN+rVV10": {"on_each_member's_sign": {"agree": 3, "disagree": 0}, "on_each_pair's_order": {"agree": 3, "disagree": 0}, "mean_difference": -0.513, "mean_absolute_difference_as_percent_of_the_mean_size": 12.1, "mean_absolute_difference_in_changes_between_members_as_percent_of_their_mean_size": 8.7}, "LDA against r²SCAN+rVV10": {"on_each_member's_sign": {"agree": 3, "disagree": 0}, "on_each_pair's_order": {"agree": 3, "disagree": 0}, "mean_difference": -0.513, "mean_absolute_difference_as_percent_of_the_mean_size": 12.1, "mean_absolute_difference_in_changes_between_members_as_percent_of_their_mean_size": 13.0}, "HSE06 against r²SCAN+rVV10": {"on_each_member's_sign": {"agree": 3, "disagree": 0}, "on_each_pair's_order": {"agree": 3, "disagree": 0}, "mean_difference": 1.16, "mean_absolute_difference_as_percent_of_the_mean_size": 27.3, "mean_absolute_difference_in_changes_between_members_as_percent_of_their_mean_size": 1.4}, "dielectric-dependent hybrid against r²SCAN+rVV10": {"on_each_member's_sign": {"agree": 3, "disagree": 0}, "on_each_pair's_order": {"agree": 3, "disagree": 0}, "mean_difference": 1.69, "mean_absolute_difference_as_percent_of_the_mean_size": 39.9, "mean_absolute_difference_in_changes_between_members_as_percent_of_their_mean_size": 24.2}}}]}